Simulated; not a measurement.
{"formula": "SnClF", "space_group": "Pnma", "property": "electric field gradients and quadrupole couplings", "method": {"name": "r²SCAN+rVV10", "program": "dft", "known_error": "In our tests on 74 crystals, 83 quadrupole couplings of various elements lay typically 10% from the measured ones, and within 25% four times in five, though small ones can be far off."}, "notes": ["The gradients are for atoms at rest. Vzz is the tensor's principal value of largest size. A coupling is the size of eQVzz/h, for the isotope's tabulated quadrupole moment Q (Stone, IAEA, INDC(NDS)-0833, 2021).", "Spin–orbit coupling is left out, which can move the gradients at and beside Sn. In our tests it moved some heavy elements' by next to nothing, and Bi's in Bi₂Se₃ by over half.", "The remaining notes are on the crystal's structure and ground state.", "The gap of a halide in r²SCAN+rVV10 is typically 25 to 35% too narrow, by our tests."], "caution": "The crystal's structure or ground state is in some doubt; see the notes after the results.", "structure": {"cell": {"a": 6.039, "b": 4.32, "c": 10.141}, "sites": [["Sn", "4c", 0.2117, 0.25, 0.0893], ["Cl", "4c", 0.3958, 0.25, 0.865], ["F", "4c", 0.3956, 0.25, 0.5224]], "relaxed_in": "r²SCAN+rVV10", "starting_structure": "a measured one from the Crystallography Open Database"}, "values": {"sites": {"Sn": {"Vzz_1e21_V_per_m2": -19.3, "asymmetry": 0.26}, "Cl": {"Vzz_1e21_V_per_m2": 9.64, "asymmetry": 0.02, "Vzz_axis": "towards a neighbouring Sn", "isotope": "35Cl", "quadrupole_coupling_size_MHz": 19.1, "highest_NQR_line_MHz": 9.53}, "F": {"Vzz_1e21_V_per_m2": -6.68, "asymmetry": 0.22}}}, "ground_state": {"method": "r²SCAN+rVV10", "program": "dft", "energy_above_hull_meV_per_atom": 0, "magnetic_order": "none"}, "notes_on_the_results": {"notes": ["Among the atoms of Cl, Vzz lies along 2 different directions.", "By Löwdin's projections, Cl's p orbital along the axis of Vzz holds 1.69 electrons, and the two across it 1.88 each on average. These counts move charge from anions to cations, so they compare only between sites with like neighbours, and to about 0.03 electron. In our tests an imbalance of under 0.2 electron followed the gradient poorly.", "The remaining notes are on the crystal's structure and ground state.", "Learned potentials relaxed some other structures of this formula and put them higher, and DFT didn't calculate them, so one may still be lower."]}, "run_times": {"this_property": ["r²SCAN+rVV10 single point with electric field gradients (12 atoms, 140 k-points): 17 s on 4 vCPUs (AMD EPYC).", "r²SCAN+rVV10 single point (12 atoms, 140 k-points): 26 s on 4 vCPUs (AMD EPYC).", "Together these used 2.9 vCPU-minutes."]}}